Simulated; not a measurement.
{"formula": "KGd(SO4)2", "space_group": "P-1", "property": "Mössbauer parameters", "of": {"nucleus": "155Gd"}, "method": {"name": "r²SCAN", "program": "dft", "known_error": "In our tests its isomer shifts missed 17 measured ones by 0.02 mm/s on average, of a range of 0.7."}, "notes": ["The parameters are for atoms at rest. Velocities are for the γ ray of 86.5 keV. The coupling is eQVzz, for the ground level's tabulated quadrupole moment Q of +1270 mb (Stone, IAEA, INDC(NDS)-0833, 2021).", "The isomer shift is against a source in SmPd₃, from the density at the nucleus by a straight line that is fitted to the measured shifts of 17 sites. Thirteen of those sites are in closely related silicides, and none is in an oxide. In our tests on three metals, Vzz was 0.4 to 1.6 times the measured one.", "Spin–orbit coupling is left out, which can move the gradients at and beside Gd. In our tests it moved some heavy elements' by next to nothing, and Bi's in Bi₂Se₃ by over half.", "The gradients are those of the magnetic state, whose order, uneven filling of the orbitals or slight distortion can give a site a gradient or an asymmetry that the structure's symmetry forbids.", "The remaining notes are on the crystal's structure and ground state.", "The gap in r²SCAN is typically 20 to 30% too narrow, by our tests.", "r²SCAN can choose the wrong magnetic order, or give one to a crystal that really has none."], "caution": "The crystal's structure or ground state is in some doubt; see the notes after the results.", "values": {"sites": {"Gd": {"isomer_shift_mm_per_s": 0.63, "quadrupole_coupling_mm_per_s": 2.46, "Vzz_1e21_V_per_m2": 5.59, "asymmetry": 0.38, "Vzz_axis": "at 38° to its shortest bond (to O)"}}}, "structure": {"cell": {"a": 5.453, "b": 6.844, "c": 8.771, "alpha": 97.27, "beta": 92.52, "gamma": 89.27}, "sites": [["K", "2i", 0.2521, 0.338, 0.2999], ["Gd", "2i", 0.2108, 0.1939, 0.7759], ["S", "2i", 0.2553, 0.822, 0.434], ["S", "2i", 0.2628, 0.7228, 0.9476], ["O", "2i", 0.041, 0.6873, 0.4282], ["O", "2i", 0.1059, 0.677, 0.0711], ["O", "2i", 0.1876, 0.9652, 0.3265], ["O", "2i", 0.1729, 0.9051, 0.8904], ["O", "2i", 0.254, 0.5603, 0.8195], ["O", "2i", 0.3068, 0.9169, 0.5914], ["O", "2i", 0.4742, 0.7048, 0.3818], ["O", "2i", 0.48, 0.2503, 0.9919]], "relaxed_in": "r²SCAN", "starting_structure": "a guess, made by putting other elements into another crystal's structure, and relaxing or resizing it with learned potentials"}, "ground_state": {"method": "r²SCAN", "program": "dft", "energy_above_hull_meV_per_atom": 0, "magnetic_order": "ferromagnetic", "kind_of_order_is_decided_in_this_method": false}, "notes_on_the_results": {"notes": ["No hyperfine field is given, since in our tests at Eu and Gd its contact part was 3 to 8 times the whole measured field.", "The remaining notes are on the crystal's structure and ground state.", "The magnetic order is undecided, since the lowest states are too close to rank with confidence."]}, "run_times": {"this_property": ["r²SCAN single point with electric field gradients (24 atoms, 140 k-points, spin-polarised): 2.0 min on 16 vCPUs (Intel Xeon)."]}}